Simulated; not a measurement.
{"series": "Crystals of M(C2H6Se)Cl3 (C2H6Se is C[Se]C)", "what_changes": "the metal M, or the crystal's form", "about": "These values are gathered from the members' own records, and the series may have further members that aren't given here. A pair of members is compared in the methods that have both. The methods disagree on it if two put it in opposite orders, each by more than any stated margin, and it's otherwise too close to tell if one is within that margin. Signs are counted likewise. A percentage is null where the mean size is within the margin. Agreement between methods doesn't show that they're right.", "quantities": [{"quantity": "the static energy of sublimation, in kJ/mol", "methods_and_checks": ["Plane-wave PAW DFT in VASP 6.6.1, at 520 eV, without spin–orbit coupling. rev-vdW-DF2 relaxed the crystal, with its cell and in its starting symmetry unless a mode at Γ proved clearly unstable, and the free molecule. r²SCAN-D4, r²SCAN+rVV10 and, in all but the dearest crystals, PBE0-D4 are single points on those structures. The compound is taken to stay this crystal and to evaporate whole: melting, other crystal forms, the loss of a ligand and decomposition weren't calculated, so a value doesn't show that it can be sublimed. In a check against measurements, rev-vdW-DF2 met our marks for enthalpies and temperatures, but missed our mark for changes between like compounds. They're mostly halides, carbonyls, cyclopentadienyls and β-diketonates, with no amide or alkoxide. Some vibrations, single points and gases' shapes were redone after its first scores. On 69 measured crystals the enthalpy's mean error was 13% in rev-vdW-DF2, 13% in r²SCAN-D4, 19% in r²SCAN+rVV10 and 11% in PBE0-D4, with biases of +8%, +3%, +17% and +3%. Part of that is the measurements', as two of one compound differ by 13% on average, in the 39 that have several. In rev-vdW-DF2 the change between 92 like pairs was off by 14 kJ/mol (81% of its mean size), with the right sign in 40 of the 53 changes of 10 kJ/mol or more. On 29, the kelvins at which a measured pressure is reached were off by 8%, 12%, 8% and 12%, in that order of methods, and the pressures by a mean 1.0, 1.6, 1.0 and 1.7 powers of ten. For the 16 metal-organics, hypothetical packings included, log10 of the calculated pressure over the measured one averaged +1.2, +1.9, +0.1 and +2.4, and 9 M(acac)3's entropies of sublimation were 12 to 20% too high, which r²SCAN+rVV10's high enthalpies offset. Hypothetical packings were off by 24% in 25 enthalpies and 15% in 6 temperatures, in rev-vdW-DF2. The worst temperature, ZrBr4's, was off by -44%."], "members": [{"member": "Al(C2H6Se)Cl3 in Pbcm, COD 7029106", "rev-vdW-DF2": 96.5, "r²SCAN-D4": 88.1, "r²SCAN+rVV10": 96.5, "PBE0-D4": 94.1}, {"member": "Ga(C2H6Se)Cl3 in Pbcm, COD 7004670", "rev-vdW-DF2": 103.0, "r²SCAN-D4": 98.5, "r²SCAN+rVV10": 105.8, "PBE0-D4": 106.1}], "agreement": {"margin": 2.0, "all methods": {"on_each_member's_sign": {"agree": 2, "disagree": 0}, "on_each_pair's_order": {"agree": 1, "disagree": 0}}, "r²SCAN-D4 against rev-vdW-DF2": {"on_each_member's_sign": {"agree": 2, "disagree": 0}, "on_each_pair's_order": {"agree": 1, "disagree": 0}, "mean_difference": -6.45, "mean_absolute_difference_as_percent_of_the_mean_size": 6.5, "mean_absolute_difference_in_changes_between_members_as_percent_of_their_mean_size": 60.0}, "r²SCAN+rVV10 against rev-vdW-DF2": {"on_each_member's_sign": {"agree": 2, "disagree": 0}, "on_each_pair's_order": {"agree": 1, "disagree": 0}, "mean_difference": 1.4, "mean_absolute_difference_as_percent_of_the_mean_size": 1.4, "mean_absolute_difference_in_changes_between_members_as_percent_of_their_mean_size": 43.1}, "PBE0-D4 against rev-vdW-DF2": {"on_each_member's_sign": {"agree": 2, "disagree": 0}, "on_each_pair's_order": {"agree": 1, "disagree": 0}, "mean_difference": 0.35, "mean_absolute_difference_as_percent_of_the_mean_size": 2.8, "mean_absolute_difference_in_changes_between_members_as_percent_of_their_mean_size": 84.6}}}, {"quantity": "the temperature at which the crystal's vapour pressure is 133 Pa, in K", "methods_and_checks": ["Plane-wave PAW DFT in VASP 6.6.1, at 520 eV, without spin–orbit coupling. rev-vdW-DF2 relaxed the crystal, with its cell and in its starting symmetry unless a mode at Γ proved clearly unstable, and the free molecule. r²SCAN-D4, r²SCAN+rVV10 and, in all but the dearest crystals, PBE0-D4 are single points on those structures. The compound is taken to stay this crystal and to evaporate whole: melting, other crystal forms, the loss of a ligand and decomposition weren't calculated, so a value doesn't show that it can be sublimed. Every method shares rev-vdW-DF2's harmonic vibrations. The crystal has no thermal expansion or disorder, which overstates the entropy of sublimation and the pressure. The gas is ideal, with one conformer and any mirror image. Above its melting point the real pressure is the liquid's, which is lower. In a check against measurements, rev-vdW-DF2 met our marks for enthalpies and temperatures, but missed our mark for changes between like compounds. They're mostly halides, carbonyls, cyclopentadienyls and β-diketonates, with no amide or alkoxide. Some vibrations, single points and gases' shapes were redone after its first scores. On 69 measured crystals the enthalpy's mean error was 13% in rev-vdW-DF2, 13% in r²SCAN-D4, 19% in r²SCAN+rVV10 and 11% in PBE0-D4, with biases of +8%, +3%, +17% and +3%. Part of that is the measurements', as two of one compound differ by 13% on average, in the 39 that have several. In rev-vdW-DF2 the change between 92 like pairs was off by 14 kJ/mol (81% of its mean size), with the right sign in 40 of the 53 changes of 10 kJ/mol or more. On 29, the kelvins at which a measured pressure is reached were off by 8%, 12%, 8% and 12%, in that order of methods, and the pressures by a mean 1.0, 1.6, 1.0 and 1.7 powers of ten. For the 16 metal-organics, hypothetical packings included, log10 of the calculated pressure over the measured one averaged +1.2, +1.9, +0.1 and +2.4, and 9 M(acac)3's entropies of sublimation were 12 to 20% too high, which r²SCAN+rVV10's high enthalpies offset. Hypothetical packings were off by 24% in 25 enthalpies and 15% in 6 temperatures, in rev-vdW-DF2. The worst temperature, ZrBr4's, was off by -44%."], "members": [{"member": "Al(C2H6Se)Cl3 in Pbcm, COD 7029106", "rev-vdW-DF2": 349.0, "r²SCAN-D4": 317.0, "r²SCAN+rVV10": 349.0, "PBE0-D4": 340.0}, {"member": "Ga(C2H6Se)Cl3 in Pbcm, COD 7004670", "rev-vdW-DF2": 372.0, "r²SCAN-D4": 355.0, "r²SCAN+rVV10": 383.0, "PBE0-D4": 384.0}], "agreement": {"margin": 5.0, "all methods": {"on_each_member's_sign": {"agree": 2, "disagree": 0}, "on_each_pair's_order": {"agree": 1, "disagree": 0}}, "r²SCAN-D4 against rev-vdW-DF2": {"on_each_member's_sign": {"agree": 2, "disagree": 0}, "on_each_pair's_order": {"agree": 1, "disagree": 0}, "mean_difference": -24.5, "mean_absolute_difference_as_percent_of_the_mean_size": 6.8, "mean_absolute_difference_in_changes_between_members_as_percent_of_their_mean_size": 65.2}, "r²SCAN+rVV10 against rev-vdW-DF2": {"on_each_member's_sign": {"agree": 2, "disagree": 0}, "on_each_pair's_order": {"agree": 1, "disagree": 0}, "mean_difference": 5.5, "mean_absolute_difference_as_percent_of_the_mean_size": 1.5, "mean_absolute_difference_in_changes_between_members_as_percent_of_their_mean_size": 47.8}, "PBE0-D4 against rev-vdW-DF2": {"on_each_member's_sign": {"agree": 2, "disagree": 0}, "on_each_pair's_order": {"agree": 1, "disagree": 0}, "mean_difference": 1.5, "mean_absolute_difference_as_percent_of_the_mean_size": 2.9, "mean_absolute_difference_in_changes_between_members_as_percent_of_their_mean_size": 91.3}}}]}